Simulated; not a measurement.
{"formula": "MnTe2O5", "space_group": "Pbcn", "property": "magnetic ordering temperature, exchange couplings and magnons", "method": {"name": "r²SCAN+U (U = 1.7 eV on Mn) fit to collinear orders' energies, with a classical Monte Carlo", "program": "The DFT code and UppASD 6.0.2", "known_error": "On oxides and fluorides with a U it was mostly too low, and came within a quarter of the measured ordering temperature for 7 of 9 in our first test but only 1 of 11 in a second, where it gave 0.1 to 2 times the measured one, and it was far too high for a ferromagnetic iodide."}, "notes": ["The couplings are from the energies of collinear orders, with the relaxed crystal held. 12 runs were made, in cells of up to 64 atoms. The k-meshes have 12 to 24 points.", "The Curie–Weiss temperature is much rougher than an ordering temperature, and can have the wrong sign where couplings compete.", "With the same couplings, quantum spins S would have mean-field and Curie–Weiss temperatures (S + 1)/S times as large as these classical ones.", "With a U the couplings and magnons may still be too strong. Classical spins order too low, which can hide that in the temperature.", "The values leave out spin–orbit coupling.", "The remaining notes are on the crystal's structure and ground state.", "A real form can lie above another if it is made at high pressure or temperature. DFT can also misrank two forms, as r²SCAN puts rutile above anatase, and hcp Co above bcc.", "In our tests on oxides of divalent Mn or Ni, the gap in r²SCAN with a U was mostly too narrow, by up to 1.8 eV.", "r²SCAN+U can choose the wrong magnetic order, or give one to a crystal that really has none."], "caution": "Some of these results are doubtful; see the notes after them.", "values": {"neel_temperature_K": null}, "structure": {"cell": {"a": 7.362, "b": 10.95, "c": 6.164}, "sites": [["Mn", "4c", 0, 0.0572, 0.25], ["Te", "8d", 0.1316, 0.3445, 0.0163], ["O", "4c", 0, 0.4347, 0.25], ["O", "8d", 0.1554, 0.0656, 0.5488], ["O", "8d", 0.1935, 0.2101, 0.1876]], "relaxed_in": "r²SCAN+U (U = 1.7 eV on Mn)", "starting_structure": "a measured one from the Crystallography Open Database"}, "ground_state": {"method": "r²SCAN+U", "program": "dft", "energy_above_hull_meV_per_atom": 13, "magnetic_order": "antiferromagnetic"}, "notes_on_the_results": {"notes": ["The fit is too poor for any of the figures below to be given as a value. Such a misfit comes from couplings of more than two spins, from orbitals that are filled differently in different orders, or from longer couplings than could be fitted.", "They are fitted to E = −Σ J e·e over pairs of unit vectors, so a positive J favours parallel spins. There are 5 couplings, out to 7.4 Å, which take in those of longer bonds. Of the couplings, 3 are too small to tell from none, and taken as none. The fit misses the energies by 0.27 meV per spin, where those energies span 2.3 meV per spin. The spins are Mn 5.0 μB, by the orders' net moments.", "The chief couplings in meV, each with the first atom's number of such neighbours and how their spins lie: Mn–Mn −0.21 (4 at 6.39 Å, opposed), −0.30 (4 at 6.60 Å, opposed).", "All of one atom's couplings add up to: Mn +2.05 meV. In such a sum each counts as positive where it favours this order. In the model, parallel spins lie 2.0 meV per spin above this order, with the structure held.", "In the model this order is stable against every small turn, so no spiral, canting or other order lies lower.", "In a classical Monte Carlo (UppASD) it orders at 6.1 K, against 7.9 K in mean field. The Curie–Weiss temperature is −7.9 K.", "Magnons, by UppASD's linear spin-wave theory without anisotropy: their band is 0.82 meV wide, and long waves travel at 0.52 km/s in the fastest direction and 0.25 in the slowest.", "The remaining notes are on the crystal's structure and ground state.", "Another structure of this formula, a measured one (COD 9009835) in space group P4_2/nbc, lies 10 meV per atom below the crystal."]}, "run_times": {"this_property": ["r²SCAN+U single point, 9 runs (spin-polarised): from 13 s (32 atoms, 24 k-points) to 35 s (64 atoms, 16 k-points) on 16 vCPUs (AMD EPYC), summing to 3.2 min.", "r²SCAN+U single point, 3 runs (32 atoms, 24 k-points, spin-polarised): 36 to 52 s each on 4 vCPUs (AMD EPYC), summing to 2.3 min.", "UppASD, classical Heisenberg Monte Carlo temperature scan with the model's ground state and spin waves (4 spins and 16 couplings per cell, supercells of some thousands of spins): 15 s on 16 vCPUs (AMD EPYC).", "Together these used 65 vCPU-minutes."]}}